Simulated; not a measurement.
{"formula": "Ga2S3", "space_group": "Cc", "property": "the electronic and static permittivities, Born charges and optical vibrations at Γ", "method": {"name": "the dielectric response, starting from the crystal as relaxed in HSE06", "program": "our DFT code", "run_in": "HSE06", "by_quantity": ["birefringence: HSE06, of the electrons alone, at long wavelengths; in size", "refractive index: HSE06, of the electrons alone, at long wavelengths"], "in_general": "Perturbation theory gives the electronic permittivity and, except in most magnets, the Born charges. Where it can't take the ground state's functional, another stands in. Harmonic vibrations give the ions' part. Against measurements, r²SCAN's electronic permittivity was typically 5% off (HSE06's 2%), at worst 31% high or 66% low, and the top frequency 3%. Across 120 crystals, r²SCAN's static permittivity was typically 4% off below 20, and 21% above. Our DFT code gives the electrons' response and force constants. A repeat uses VASP. Our own scripts take slopes where runs give only forces or Berry phases, impose symmetry and sum rules, find the modes, and apply Gonze and Lee's formulas.", "caveats": ["Our DFT code calculated the response to a field and the vibrations at Γ by perturbation theory in HSE06, for the relaxed crystal. The force constants come from a coarser k-mesh than usual, and are corrected by the change that r²SCAN shows between the two. The field's k-mesh was a little too coarse. So the response is corrected by two thirds of the change that r²SCAN shows from that mesh to a converged one, since HSE06's electronic permittivity changed by about that share in our tests.", "Those differ slightly, which adds to the error of any difference between the runs, and can by itself fail a check."]}, "structure": {"cell": {"a": 11.347, "b": 6.499, "c": 7.076, "beta": 121.17}, "sites": [["Ga", "4a", 0, 0.0651, 0], ["Ga", "4a", 0.1589, 0.4024, 0.4894], ["S", "4a", 0.0325, 0.4104, 0.1069], ["S", "4a", 0.2001, 0.0915, 0.6345], ["S", "4a", 0.3633, 0.417, 0.1173]], "relaxed_in": "HSE06", "starting_structure": "a measured one from the Crystallography Open Database"}, "values": {"electronic_permittivity": 5.17, "static_permittivity": 9.1, "refractive_index": 2.274, "birefringence": 0.063, "lowest_optical_vibration_at_Γ_in_cm⁻¹": 73, "highest_vibration_at_Γ_without_the_longitudinal_shift_in_cm⁻¹": 410, "highest_vibration_at_Γ_with_the_longitudinal_shift_in_cm⁻¹": 437}, "notes_on_the_results": {"notes": ["Our DFT code calculated the response to a field and the vibrations at Γ by perturbation theory in HSE06, for the relaxed crystal. The force constants come from a coarser k-mesh than usual, and are corrected by the change that r²SCAN shows between the two. The field's k-mesh was a little too coarse. So the response is corrected by two thirds of the change that r²SCAN shows from that mesh to a converged one, since HSE06's electronic permittivity changed by about that share in our tests. Uncorrected, its mean is 5.09.", "Electronic permittivity ε∞, with the ions held: 5.16 along b, and from 5.03 to 5.32 in the plane of a and c, with a mean of 5.17. Well below the gap and above the vibrations, the mean gives a refractive index of 2.274, and the birefringence is 0.063.", "Born charges in e, as means over directions: Ga1 +2.69 (principal values +2.43, +2.56 and +3.09), Ga2 +2.68 (principal values +2.30, +2.65 and +3.09), S1 −1.89 (principal values −2.49, −2.28 and −0.90), S2 −1.61 (principal values −2.49, −1.26 and −1.08), S3 −1.87 (principal values −2.40, −2.32 and −0.89).", "Static permittivity, with the ions free and the cell held: 8.28 along b, and from 7.49 to 11.6 in the plane of a and c, with a mean of 9.14. Of the 3.97 that the ions add to the mean, 0.86 comes from the vibration at 86 cm⁻¹ (kinetic energy 66% S and 34% Ga), 0.70 from that at 307 cm⁻¹ (72% S and 28% Ga) and 0.33 from that at 322 cm⁻¹ (80% S and 20% Ga). The lowest vibration that adds 0.1 or more is at 73 cm⁻¹ (53% Ga and 47% S), and adds 0.28. The polar vibrations' mean frequency, weighted by what each adds and taken over inverse squares, is 130 cm⁻¹.", "Optical vibrations at Γ, without the longitudinal shift, run from 73 to 410 cm⁻¹, and number 27. The lowest one's kinetic energy is 53% Ga and 47% S, and the highest one's 80% S and 20% Ga. With the field that a long polar wave brings, the highest frequency in any direction is 437 cm⁻¹, and that vibration's kinetic energy is 72% S and 28% Ga."]}, "run_times": {"this_calculation": ["Our DFT code, HSE06 DFPT Γ-point phonons with their ground state (10 atoms, 16 k-points): 1.9 min on 16 vCPUs (AMD EPYC).", "Our DFT code, r²SCAN DFPT Γ-point phonons with their ground state, 2 runs (10 atoms): 8 s (16 k-points) and 23 s (72 k-points) on 16 vCPUs (AMD EPYC).", "Our DFT code, HSE06 single point (10 atoms, 3×3×3 k-mesh): 11 s on 16 vCPUs (AMD EPYC).", "Our DFT code, HSE06 DFPT permittivity and Born charges with their ground state (10 atoms, 3×3×3 k-mesh): 5.1 min on 16 vCPUs (AMD EPYC).", "Our DFT code, r²SCAN DFPT permittivity and Born charges with their ground state (10 atoms, 3×3×3 k-mesh): 30 s on 16 vCPUs (AMD EPYC).", "Our DFT code, r²SCAN DFPT permittivity and Born charges with their ground state (10 atoms, 72 k-points, further k-points of its own for the field's response): 14 s on 16 vCPUs (AMD EPYC).", "Together these used 2.3 vCPU-hours."]}}